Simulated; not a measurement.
{"formula": "Ca3Ga11", "space_group": "Immm", "property": "electric field gradients and quadrupole couplings", "method": {"name": "r²SCAN", "program": "dft", "known_error": "In our tests on 74 crystals, 83 quadrupole couplings of various elements lay typically 10% from the measured ones, and within 25% four times in five, though small ones can be far off."}, "notes": ["The gradients are for atoms at rest. Vzz is the tensor's principal value of largest size. A coupling is the size of eQVzz/h, for the isotope's tabulated quadrupole moment Q (Stone, IAEA, INDC(NDS)-0833, 2021). A site's number counts its element's sites in the structure's order."], "caution": "Some of these results are doubtful; see the notes after them.", "values": {"sites": {"Ca1": {"Vzz_1e21_V_per_m2": 0.75, "asymmetry": 0.54, "isotope": "43Ca", "quadrupole_coupling_size_MHz": 0.74, "highest_NQR_line_MHz": 0.154}, "Ca2": {"Vzz_1e21_V_per_m2": 0.72, "asymmetry": 0.42, "isotope": "43Ca", "quadrupole_coupling_size_MHz": 0.713, "highest_NQR_line_MHz": 0.15}, "Ga1": {"Vzz_1e21_V_per_m2": -3.47, "asymmetry": 0.77, "Vzz_axis": "along c", "isotope": "69Ga", "quadrupole_coupling_size_MHz": 14.3, "highest_NQR_line_MHz": 7.84}, "Ga2": {"Vzz_1e21_V_per_m2": -4.06, "asymmetry": 0.97, "Vzz_axis": "along b", "isotope": "69Ga", "quadrupole_coupling_size_MHz": 16.8, "highest_NQR_line_MHz": 9.61}, "Ga3": {"Vzz_1e21_V_per_m2": -4.68, "asymmetry": 0.88, "Vzz_axis": "at 58° to its shortest bond (to Ga)", "isotope": "69Ga", "quadrupole_coupling_size_MHz": 19.3, "highest_NQR_line_MHz": 10.8}, "Ga4": {"Vzz_1e21_V_per_m2": 1.34, "asymmetry": 0.26, "Vzz_axis": "towards a neighbouring Ga", "isotope": "69Ga", "quadrupole_coupling_size_MHz": 5.56, "highest_NQR_line_MHz": 2.81}}}, "structure": {"cell": {"a": 4.319, "b": 9.914, "c": 12.84}, "sites": [["Ca", "2a", 0, 0, 0], ["Ca", "4i", 0, 0, 0.3161], ["Ga", "2d", 0.5, 0, 0.5], ["Ga", "4h", 0, 0.2076, 0.5], ["Ga", "8l", 0, 0.2735, 0.1493], ["Ga", "8l", 0, 0.3728, 0.34]], "relaxed_in": "r²SCAN", "starting_structure": "a calculated one from the Alexandria database"}, "ground_state": {"method": "r²SCAN", "program": "dft", "energy_above_hull_meV_per_atom": 48, "magnetic_order": "none"}, "notes_on_the_results": {"notes": ["By Löwdin's projections, Ga1's p orbital along the axis of Vzz holds 0.72 electrons, and the two across it 0.61 each on average; Ga2's p orbital along the axis of Vzz holds 0.75 electrons, and the two across it 0.63 each on average; Ga3's p orbital along the axis of Vzz holds 0.78 electrons, and the two across it 0.64 each on average. These counts move charge from anions to cations, so they compare only between sites with like neighbours, and to about 0.03 electron. In our tests an imbalance of under 0.2 electron followed the gradient poorly.", "At Ca1 and Ca2, a coarser mesh of k-points may change the gradient by up to a quarter, or by 0.04 × 10²¹ V/m² where it is small.", "Where the asymmetry is near 1, Vzz's sign and axis say little."]}, "run_times": {"this_property": ["r²SCAN single point with electric field gradients, 2 runs (14 atoms): 12 s (324 k-points) and 17 s (675 k-points) on 16 vCPUs (AMD EPYC).", "r²SCAN single point (14 atoms, 324 k-points): 15 s on 16 vCPUs (AMD EPYC).", "Together these used 12 vCPU-minutes."]}}